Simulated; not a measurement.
{"formula": "La3IrSn3Ge2", "space_group": "P-62m", "property": "Bader charges", "method": {"name": "r²SCAN, with Bader's analysis of the density", "program": "our DFT code", "known_error": "In our tests on over 100 crystals, our DFT code's and VASP's mean charges of an element differed by 0.01 e in the median, and by about 0.3 e at most, in perchlorates, where our DFT code's match a calculation with all the electrons."}, "notes": ["A Bader charge is not an oxidation state: in a salt it's usually smaller, and in an alloy it also counts how the atoms share the space.", "Our own script averages the atoms' charges, and gives any maximum of the density on a bond between two like atoms of a non-metal or metalloid to those atoms.", "Electrons between the atoms, as in an electride, count as an atom's unless the density has a maximum there.", "The values leave out spin–orbit coupling."], "values": {"mean_charges_e": {"La": 1.42, "Ir": -1.4, "Sn": -0.16, "Ge": -1.19}, "mean_basin_volumes_Å3": {"La": 23.4, "Ir": 24.9, "Sn": 25.6, "Ge": 27.5}}, "structure": {"cell": {"a": 7.735, "c": 4.378}, "sites": [["La", "3f", 0.4047, 0, 0], ["Ir", "1a", 0, 0, 0], ["Sn", "3g", 0.7658, 0, 0.5], ["Ge", "2d", "1/3", "2/3", 0.5]], "relaxed_in": "r²SCAN", "starting_structure": "a calculated one from the Alexandria database"}, "ground_state": {"method": "r²SCAN", "program": "our DFT code", "energy_above_hull_meV_per_atom": 98, "magnetic_order": "none"}, "run_times": {"this_property": ["Our DFT code, r²SCAN single point with Bader charges (9 atoms, 539 k-points): 42 s on 4 vCPUs (AMD EPYC)."]}}